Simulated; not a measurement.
{"conductor": "Mo (bcc)", "boundary": "Σ13 (431)[-111] symmetric tilt boundary", "disorientation_deg": 27.8, "guest": "Ta", "series": ["The resistance that guests add to the Σ13 (431)[-111] symmetric tilt boundary of Mo (bcc)", "The resistance that Ta adds to conductors' grain boundaries"], "method": "Landauer transmission at zero bias between two semi-infinite perfect crystals, from plane-wave PAW DFT in our DFT code, in r²SCAN, PBEsol and LAK (the meta-GGA of Lebeda, Aschebrock and Kümmel), all on one structure. The junction's potential comes from a slab of 78 atoms, with about 15 Å or more of each crystal, k-points that span 38 Å or more, a Gaussian smearing of 0.1 eV and no search for lower electronic states. Each crystal's potential comes from a bulk run of its own. The plane waves fade out smoothly around 450 eV in r²SCAN, 300 eV in PBEsol and 570 eV in LAK. The conductance per area, G, is averaged over the electrons' energies at 300 K, with the atoms at rest, and is summed over 1,058 inequivalent k-points in r²SCAN, which the program refined. With G₁ and G₂ the perfect crystals' ballistic conductances, the specific resistance is 1/G − (1/G₁ + 1/G₂)/2, a formula that takes the arriving electrons' directions to be randomised. 1 fΩ m² is 10⁻¹⁵ Ω m². Those sizes and methods are of the cell with 3.95 guests per nm². The clean boundary has the same cutoffs, in its own repeat.", "structure_found_by": "The clean boundary is flat, ordered and at 0 K. 2,399 trials on interatomic potentials, ranked by the learned potential PET-MAD, proposed its forms. r²SCAN relaxed the best in a periodic bicrystal, whose boundaries are about 13 Å apart, and this is the lowest that ended soundly, or the simplest that ties with it. It was then set between two perfect crystals at r²SCAN's lattice, which were held at the offset of that bicrystal's grains, and r²SCAN relaxed the 19 Å between them again, in a slab with about 7 Å or more of each. At 0.99 guests per nm², a learned potential proposed the guest's sites, r²SCAN relaxed 6 of them, and the lowest sound one was taken. Each denser cell starts from that site in a smaller repeat, with no new search, so it needn't be the lowest form at its coverage, and whether it would form wasn't calculated. Every cell was relaxed as a bicrystal with guests at one of its two boundaries, whose grains could part and slide, and then between perfect crystals as the clean one was. The guests are an ordered array, and not a random one. The dilute guest had no moment over 0.1 μB, so no cell has spin.", "tests": "On 15 ordered grain boundaries in 11 conductors, 25 Å of each crystal in the slab changed the resistance by at most 0.5%. Relaxing a region about 10 Å thicker around each of those boundaries changed its resistance by at most 2%. As a second code, SIESTA with TBtrans repeated 200 of our smaller ordered boundaries in PBEsol, on the same structures and by the same formula. Of those, 95 had a guest, and 183 were drawn at random. It gave no result on 2 more. Our DFT code's whole resistance differed from SIESTA's by a median 1.3%, and by at most 20%. In seven null tests, in which the guest was the host's own atom in a shaken supercell, the resistance came within 1.5% of the clean boundary's, and our margin for a real change is twice that. Without the refined run, what the guests add in the main method moved by a median 0.2% of the clean boundary's resistance, and by at most 3%, in 51 cells of 19 cases. A null test at copper's coherent twin was then 3.6% off, so without that run the margin is 7% at a boundary that reflects under a tenth.", "lab_check": "We found no usable measurement of what a known amount of an impurity adds to a boundary's resistance. On elemental metals' clean boundaries this method missed its lab check, as in earlier studies, since real polycrystals resisted up to several times as much.", "the_dilute_site": {"about": "In r²SCAN, PBEsol and RPBE, on r²SCAN's structures, scaled to each method's lattice, at a fixed length and at 0 K. A negative energy favours the boundary over the guest's lowest site in the bulk. In 20 tests, twice the area moved such an energy by about 0.04 eV on average (3 to 6% of the mean size), and by 0.2 eV at most. The lab check above isn't of these energies.", "sort": "in place of Mo", "distance_from_the_boundary's_plane_A": 0.78, "segregation_energy_eV": {"r²SCAN": -0.21, "PBEsol": -0.21, "RPBE": -0.2}}, "by_coverage": [{"guests_per_nm2": 0.99, "guests'_spacing_along_their_rows_and_between_those_A": [10.3, 9.8], "doubts": ["Some of these results are doubtful; see the notes after them."], "results": {"r²SCAN": {"specific_resistance_fOhm_m2": 0.813, "conductance_per_fOhm_m2": 0.6036, "perfect_crystal's_ballistic_conductance_per_fOhm_m2": 1.19, "percent_of_channels_reflected": 49.1, "program's_estimate_of_the_k_sum's_error_in_the_conductance_percent": 0.9}, "PBEsol": {"specific_resistance_fOhm_m2": 0.774, "conductance_per_fOhm_m2": 0.6295, "perfect_crystal's_ballistic_conductance_per_fOhm_m2": 1.23, "percent_of_channels_reflected": 48.7, "program's_estimate_of_the_k_sum's_error_in_the_conductance_percent": 0.8}, "LAK": {"specific_resistance_fOhm_m2": 0.863, "conductance_per_fOhm_m2": 0.5747, "perfect_crystal's_ballistic_conductance_per_fOhm_m2": 1.14, "percent_of_channels_reflected": 49.6, "program's_estimate_of_the_k_sum's_error_in_the_conductance_percent": 0.8}}, "clean_boundary's_specific_resistance_fOhm_m2": {"r²SCAN": 0.811, "PBEsol": 0.77, "LAK": 0.863}, "added_resistance_fOhm_m2": {"r²SCAN": 0.002, "PBEsol": 0.003, "LAK": 0.001}, "added_as_percent_of_the_clean": {"r²SCAN": 0, "PBEsol": 0, "LAK": 0}, "agreement": "The change is within our margin of 3% in every method.", "in_r²SCAN": {"guest's_neighbours_within_1.25_times_its_shortest_bonds_A": {"Mo": [2.73, 2.75, 2.78, 2.89, 2.9, 2.93, 2.97, 2.97, 3.18, 3.19, 3.27, 3.29, 3.35, 3.41]}, "widening_over_the_clean_boundary_A": 0.01, "grains'_slide_from_the_start_A": 0.06, "largest_change_in_a_distance_under_3.5_A_from_the_start_A": 0.05, "guest's_Bader_charge_e": 0.72}, "notes_on_the_results": {"doubts": ["In r²SCAN and PBEsol and LAK this cell or the clean one lacks the second, refined self-consistent run, so their difference is less sure.", "In the transmission's longer slab r²SCAN leaves a force of 0.11 eV/Å on a relaxed atom."]}}, {"guests_per_nm2": 3.95, "guests'_spacing_along_their_rows_and_between_those_A": [2.7, 9.3], "doubts": ["Some of these results are doubtful; see the notes after them."], "results": {"r²SCAN": {"specific_resistance_fOhm_m2": 0.808, "conductance_per_fOhm_m2": 0.6046, "perfect_crystal's_ballistic_conductance_per_fOhm_m2": 1.18, "percent_of_channels_reflected": 48.8, "program's_estimate_of_the_k_sum's_error_in_the_conductance_percent": 0.7}, "PBEsol": {"specific_resistance_fOhm_m2": 0.768, "conductance_per_fOhm_m2": 0.6309, "perfect_crystal's_ballistic_conductance_per_fOhm_m2": 1.22, "percent_of_channels_reflected": 48.5, "program's_estimate_of_the_k_sum's_error_in_the_conductance_percent": 0.7}, "LAK": {"specific_resistance_fOhm_m2": 0.864, "conductance_per_fOhm_m2": 0.5736, "perfect_crystal's_ballistic_conductance_per_fOhm_m2": 1.14, "percent_of_channels_reflected": 49.6, "program's_estimate_of_the_k_sum's_error_in_the_conductance_percent": 0.7}}, "clean_boundary's_specific_resistance_fOhm_m2": {"r²SCAN": 0.811, "PBEsol": 0.77, "LAK": 0.863}, "added_resistance_fOhm_m2": {"r²SCAN": -0.003, "PBEsol": -0.002, "LAK": 0.002}, "added_as_percent_of_the_clean": {"r²SCAN": 0, "PBEsol": 0, "LAK": 0}, "agreement": "The change is within our margin of 3% in every method.", "in_r²SCAN": {"guest's_neighbours_within_1.25_times_its_shortest_bonds_A": {"Ta": [2.73, 2.73], "Mo": [2.76, 2.91, 2.93, 2.98, 3.04, 3.04, 3.14, 3.2, 3.21, 3.33, 3.34]}, "widening_over_the_clean_boundary_A": 0.03, "grains'_slide_from_the_start_A": 0.22, "largest_change_in_a_distance_under_3.5_A_from_the_start_A": 0.19, "guest's_Bader_charge_e": 0.57}, "notes_on_the_results": {"doubts": ["In r²SCAN and PBEsol and LAK this cell or the clean one lacks the second, refined self-consistent run, so their difference is less sure.", "In the transmission's longer slab r²SCAN leaves a force of 0.12 eV/Å on a relaxed atom."]}}], "the_boundary": {"about": "In r²SCAN, for the clean boundary in the periodic bicrystal. A bond joins atoms within 3.8 Å. An atom is disturbed if its neighbours lie, as a root mean square, over a tenth of the shortest bond from their places in either grain.", "lattice_constants_A": [3.151, 3.151, 3.151], "energy_J_m2": 1.931, "excess_volume_A3_per_A2": 0.25, "repeat's_area_A2": 25.3, "the_boundary's_plane_is": "a glide plane", "disturbed_atoms_per_nm2": 31.6, "net_bonds_missing_per_nm2": 7.9, "shortest_distances_A": {"bicrystal": {"Mo–Mo": 2.49}, "bulk": {"Mo–Mo": 2.73}}}, "structure_at_3.95_guests_per_nm2": {"guest's_place_among_the_atoms_between_counted_from_0": 13, "repeat_in_the_plane_A": [[2.7287, 0.0, 0.0], [0.9096, 9.2756, 0.0]], "lower_crystal": {"fills_the_heights_below_A": 3.213, "vectors_A": [[2.7287, 0.0, 0.0], [0.9096, 9.2756, 0.0], [-0.9096, 2.4973, 0.6179]], "atoms_A": [["Mo", 1.592, 8.214, 6.611]]}, "atoms_between_A": [["Mo", 1.6, 5.001, 3.517], ["Mo", 3.401, 7.5, 4.142], ["Mo", 1.589, 0.712, 4.76], ["Mo", 0.672, 3.205, 5.374], ["Mo", 2.498, 5.71, 5.978], ["Mo", 1.578, 8.223, 6.629], ["Mo", 2.513, 1.427, 7.23], ["Mo", 1.596, 3.923, 7.834], ["Mo", 0.666, 6.439, 8.425], ["Mo", 2.461, 8.946, 9.144], ["Mo", 0.73, 2.117, 9.689], ["Mo", 2.516, 4.687, 10.25], ["Mo", 1.472, 7.086, 10.856], ["Ta", 2.57, 0.422, 11.906], ["Mo", 1.689, 3.031, 11.992], ["Mo", 2.051, 7.371, 13.239], ["Mo", 2.816, 4.879, 13.64], ["Mo", 0.939, 2.267, 14.295], ["Mo", 2.811, 9.125, 14.915], ["Mo", 1.022, 6.583, 15.6], ["Mo", 1.897, 4.108, 16.115], ["Mo", 2.811, 1.612, 16.766], ["Mo", 1.904, 8.39, 17.391], ["Mo", 2.828, 5.876, 18.021], ["Mo", 0.983, 3.386, 18.61], ["Mo", 1.903, 0.89, 19.245], ["Mo", 0.992, 7.667, 19.864], ["Mo", 1.905, 5.167, 20.485], ["Mo", 2.81, 2.677, 21.089], ["Mo", 1.007, 0.184, 21.714]], "upper_crystal": {"fills_the_heights_above_A": 22.022, "vectors_A": [[-2.7287, 0.0, 0.0], [-0.9096, -9.2756, 0.0], [0.9096, -2.4973, 0.6179]], "atoms_A": [["Mo", 1.002, 3.397, 18.623]]}}, "run_times": ["r²SCAN relaxation between two leads, in our DFT code (52 atoms): 11 s on one H200.", "r²SCAN relaxation of a bicrystal and its third vector, in our DFT code (160 atoms): 20 s on one H100.", "r²SCAN relaxation of a bicrystal and its third vector, in our DFT code (160 atoms): 113 s on 32 vCPUs (Intel Xeon).", "r²SCAN relaxation between two leads, in our DFT code, 2 runs (52 to 208 atoms): 19 to 32 s each on one H100.", "r²SCAN transmission in our DFT code, 2 runs (78 to 312 atoms): 98 to 641 s each on one H100.", "PBEsol transmission in our DFT code, 2 runs (78 to 312 atoms): 88 to 535 s each on one H100.", "LAK transmission in our DFT code, 2 runs (78 to 312 atoms): 112 to 1,041 s each on one H100.", "r²SCAN transmission in our DFT code (78 atoms): 1,476 s on 32 vCPUs (AMD EPYC 9755).", "PBEsol transmission in our DFT code (78 atoms): 988 s on 32 vCPUs (AMD EPYC 9755).", "LAK transmission in our DFT code (78 atoms): 1,971 s on 32 vCPUs (AMD EPYC 9755).", "r²SCAN relaxation of a bicrystal and its third vector, in our DFT code, 2 runs (40 atoms): 51 to 139 s each on 16 vCPUs (Intel Xeon)."]}